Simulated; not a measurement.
{"formula": "Cd2ZnSe3", "space_group": "Imm2", "property": "large polarons", "method": {"name": "r²SCAN+rVV10, by Fröhlich's model and Feynman's solution of it, from the band masses, the Born charges and the vibrations at Γ, with the response to a field in r²SCAN", "program": "dft", "known_error": "In our tests on six simple semiconductors and halides, the electrons' coupling lay within 20% of the value that follows from measurements in five (listed by Devreese, arXiv:cond-mat/0004497) and was half of it in CuCl (whose measured phonon we took from memory), and holes, edges of d or f bands and compounds of Pb, Bi or Po weren't tested."}, "notes": ["Spin–orbit coupling is left out. Where an edge is made of the levels of Se, other than s levels, it can change that carrier's mass severalfold, and the other values change with the mass.", "Masses are in electron masses, at the polar phonons' energy from each band edge, and α is the Fröhlich coupling. The model leaves out short-range forces, which can trap a carrier whatever its α.", "The remaining notes are on the crystal's structure and ground state.", "The gap in r²SCAN+rVV10 is typically 20 to 30% too narrow, by our tests."], "caution": "Some of these results are doubtful; see the notes after them.", "values": {"electron_frohlich_coupling": 0.37, "electron_polaron_binding_meV": 10.0, "electron_polaron_mass_m_e": 0.11, "hole_frohlich_coupling": 0.839, "hole_polaron_binding_meV": 23, "hole_polaron_mass_m_e": 0.58, "mean_longitudinal_polar_phonon_meV": 27}, "structure": {"cell": {"a": 4.181, "b": 12.612, "c": 5.973}, "sites": [["Cd", "4d", 0, 0.3367, 0], ["Zn", "2a", 0, 0, 0.0014], ["Se", "2b", 0, 0.5, 0.7235], ["Se", "4d", 0, 0.1586, 0.7676]], "relaxed_in": "r²SCAN+rVV10", "starting_structure": "a calculated one from the Alexandria database"}, "ground_state": {"method": "r²SCAN+rVV10", "program": "dft", "energy_above_hull_meV_per_atom": 8, "magnetic_order": "none"}, "notes_on_the_results": {"notes": ["ε∞ is 6.53 and ε₀ is 9.80, and 1/ε∞ − 1/ε₀, as a mean over directions, is 0.0512. The longitudinal polar modes that screen most lie at about 27 meV.", "Electrons, at Γ: the conductivity mass is 0.10, and α uses ⟨√m⟩² = 0.10. Summed over the polar modes, α is 0.37, and with a mean phonon of 27 meV the length √(ħ/2mω) is 37.3 Å. The polaron is bound by 10 meV, and its mass is 0.11.", "Holes, at Γ: the conductivity mass is 0.47, and α uses ⟨√m⟩² = 0.53. Summed over the polar modes, α is 0.84, and with a mean phonon of 27 meV the length √(ħ/2mω) is 16.3 Å. The polaron is bound by 22.8 meV, and its mass is 0.58. With the band's anisotropy, the coupling adds to the polaron's mass, to first order, as α = 1.22 would in a round band. By direction and band, the masses run from about 0.10 to 3.3 or more, so one mass stands for them only roughly.", "Each band within 0.12 eV of an edge is calculated out to 0.4 Å⁻¹ from it, and interpolated smoothly between the calculated directions. The conductivity mass is from the carriers' mean squared speed in those bands, by Boltzmann's weights. Their kT is set to two fifths of the phonons' energy, so that a parabolic band's current would be carried at that energy.", "For the coupling and the range of masses, a band is taken as a parabola in each direction, which understates α and the polaron's mass where it flattens further out. Where it doesn't reach the phonons' energy, the parabola is fitted where it comes nearest to that, and is rough. In the coupling, a split-off band counts by its Boltzmann factor at 300 K, or is left out if it's over 0.04 eV away and flat in some direction. A polaron's mass is the conductivity mass times the factor that Feynman's whole solution gives for the ellipsoid that best fits its band.", "With so narrow a calculated gap, ε∞ and a light band's mass can be far off, and the polarons' values with them."]}, "run_times": {"this_property": ["r²SCAN+rVV10 finite-difference Γ-point phonons with their ground state (6 atoms, 144 k-points): 3.1 min on 16 vCPUs (Intel Xeon).", "r²SCAN DFPT permittivity and Born charges with their ground state (6 atoms, 144 k-points, 672-point k-mesh for the field's response in a reduced basis): 2.2 min on 16 vCPUs (AMD EPYC).", "r²SCAN+rVV10 single point with band energies, 2 runs (6 atoms, 64 k-points): 24 s (bands at 56 k-points) and 59 s (bands at 169 k-points) on 4 vCPUs.", "Together these used 90 vCPU-minutes."]}}